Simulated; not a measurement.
{"material": "amorphous Si₄₆N₂₈H₁₄B₁₂ at 2.479 g/cm³", "family": "covalent amorphous films", "design": {"base": "Si", "second": "H", "second_percent": 14, "third": "B", "third_percent": 12, "fourth": "N", "fourth_percent": 28, "packing": 96}, "nominal_atomic_percent": {"B": 12.0, "H": 14.0, "N": 28.0, "Si": 46.0}, "method": "One cell of this glass, which learned potentials quenched from the melt and DFT then relaxed. One cell's values scatter about the glass's. Springs hindered gas molecules from forming while it was hot, and where there is Si they also hinder any O from bonding to C or H. The density is an input. So fast a quench leaves far more dangling bonds than a real film has, and the composition may really crystallise or unmix. VASP then calculated the cells in r²SCAN+rVV10 at one k-point, without spin. A cell counts as relaxed if no force is over 0.15 eV/Å. A learned potential proposes how the ions follow a strain or a field, and directions in which it slides are pinned. That can leave one cell's modulus a fifth too high. The moduli are Voigt's averages, an upper bound. Neighbours are counted within 0.4 Å of the sum of their covalent radii but not across four-membered rings, and their means are over the atoms other than hydrogen. The mean bond length averages each kind of bond's median, and leaves out bonds to hydrogen. The formation energy is from the elements' crystals and molecules, whose runs had their own cutoff and k-meshes, with no correction. The electrons' responses are plain r²SCAN's. The spectrum is of independent electrons on a finer mesh, with the empty bands raised by HSE06's shift. The index is at 633 nm, from ε∞ in a finite field, with that spectrum's dispersion. A defect's absorption can pull a cell's index below √ε∞.", "check_against_measurements": {"summary": "Against measurements on deposited films, at their measured densities, this method's mean error, and its root-mean-square error in a change, were: Young's modulus 15% high and 31% (9 cases, and 4 with no value); index 31% high and 76% (10 cases, and 7 with no value); dielectric constant κ 4% low and 23% (13 cases, and 1 with no value). Over amorphous materials of all sorts, they were 1% high and 2% for 50 bond lengths, and 1% high and 13% for 53 coordination numbers. The index did no better than predicting no change. No formation energy or thermal conductivity was compared.", "properties": {"Young's modulus": {"bar": "missed, with an error in a change of 31%, against a bar of 22% and 143% for predicting no change", "least_change_taken_as_resolved": "37%"}, "dielectric constant κ": {"bar": "missed, with an error in a change of 23%, against a bar of 15% and 40% for predicting no change", "least_change_taken_as_resolved": "27%"}, "mean bond length": {"bar": "missed, with an error in a change of 2.7% among films, against a bar of 2% and 22% for predicting no change", "least_change_taken_as_resolved": "4%"}, "mean coordination number": {"bar": "missed, with an error in a change of 13% (15% among films), against a bar of 10% and 69% for predicting no change", "least_change_taken_as_resolved": "17%"}}, "failed": {"refractive index": "an error in a change of 76%, against a bar of 3.5% and 18% for predicting no change"}}, "atoms_in_the_cell": {"B": 13, "H": 15, "N": 32, "Si": 51}, "density_g_per_cm3": 2.479, "youngs_modulus_gpa": 151.329, "mean_coordination": 3.667, "mean_bond_length_angstrom": 1.925, "formation_energy_ev_per_atom": -0.437, "pressure_gpa": 3.455, "bulk_modulus_gpa": 109.555, "shear_modulus_gpa": 59.589, "failures": [], "structure_from_the_learned_potential": {"cubic_cell_side_angstrom": 11.09, "positions_angstrom": {"B": [[8.488, 1.375, 10.626], [2.284, 0.769, 0.784], [4.422, 1.097, 4.459], [5.694, 8.878, 0.753], [3.872, 3.951, 8.995], [4.079, 4.481, 1.866], [5.541, 5.865, 8.924], [5.723, 3.768, 7.644], [6.532, 7.675, 5.309], [2.552, 8.11, 5.581], [7.108, 1.834, 9.483], [2.226, 5.128, 4.686], [0.967, 3.186, 5.804]], "H": [[4.38, 9.386, 7.345], [5.576, 7.065, 8.856], [6.577, 4.179, 0.157], [7.231, 1.224, 10.723], [7.903, 1.037, 2.631], [3.327, 7.518, 6.265], [7.569, 9.211, 0.944], [6.239, 1.531, 1.015], [9.201, 7.943, 10.461], [6.433, 2.929, 7.211], [6.239, 2.588, 9.829], [10.695, 6.306, 6.034], [5.947, 8.423, 10.756], [1.997, 5.941, 7.75], [1.403, 3.684, 8.132]], "N": [[2.802, 0.411, 10.594], [6.838, 8.879, 4.56], [3.462, 0.227, 5.119], [3.152, 2.981, 9.802], [7.235, 7.089, 6.404], [9.492, 3.729, 4.022], [4.901, 2.307, 5.161], [2.223, 2.542, 6.13], [4.338, 5.218, 9.533], [6.753, 3.036, 3.123], [10.751, 2.775, 6.365], [8.77, 4.668, 6.608], [1.726, 2.129, 0.944], [7.841, 2.268, 5.56], [6.282, 5.029, 7.992], [9.323, 6.8, 8.209], [0.819, 1.464, 8.948], [5.852, 7.985, 1.89], [4.296, 3.553, 7.653], [6.319, 4.673, 5.244], [2.566, 10.967, 1.87], [5.383, 7.103, 4.623], [4.852, 5.395, 2.658], [3.558, 4.752, 5.081], [4.221, 9.413, 3.378], [0.522, 4.244, 2.306], [4.915, 0.891, 3.091], [1.021, 4.357, 4.966], [4.97, 10.131, 0.768], [2.906, 4.884, 0.904], [4.33, 3.135, 1.522], [3.199, 0.623, 7.898]], "Si": [[5.005, 5.483, 4.402], [0.942, 5.055, 8.304], [8.491, 7.948, 7.242], [3.752, 3.303, 6.042], [7.005, 5.563, 10.812], [2.469, 8.145, 10.662], [6.449, 3.004, 4.822], [1.82, 7.032, 4.048], [8.891, 11.088, 2.974], [8.131, 9.983, 4.814], [10.584, 2.046, 7.964], [0.209, 5.598, 10.368], [7.192, 5.384, 6.582], [2.98, 3.159, 0.406], [9.93, 8.61, 5.565], [0.093, 10.952, 9.2], [9.3, 2.576, 0.872], [3.846, 10.075, 10.486], [5.543, 6.387, 1.37], [9.299, 10.704, 10.442], [0.988, 8.797, 6.512], [7.742, 0.678, 6.263], [9.722, 0.007, 7.272], [10.084, 5.623, 7.214], [10.245, 7.465, 9.529], [9.286, 4.584, 10.712], [2.419, 0.841, 6.362], [10.871, 4.758, 3.797], [2.511, 1.447, 9.234], [4.469, 10.544, 8.264], [8.974, 9.552, 1.294], [3.746, 6.139, 10.882], [0.959, 8.826, 8.9], [5.531, 8.405, 3.519], [1.4, 10.105, 2.841], [8.504, 5.756, 1.571], [0.339, 2.53, 1.903], [5.63, 2.158, 2.163], [8.155, 9.79, 8.6], [9.978, 7.549, 1.803], [6.583, 0.357, 8.207], [0.377, 10.973, 5.774], [8.33, 3.665, 2.698], [1.294, 7.818, 1.754], [10.542, 7.061, 3.968], [4.214, 10.648, 2.236], [2.976, 9.701, 4.543], [11.024, 0.68, 3.499], [1.249, 5.471, 1.327], [9.219, 3.296, 5.657], [8.815, 2.865, 9.225]]}}, "structure_relaxed_by_dft": {"cubic_cell_side_angstrom": 11.09, "positions_angstrom": {"B": [[8.525, 1.408, 10.579], [2.282, 0.801, 0.781], [4.429, 1.114, 4.443], [5.675, 8.911, 0.733], [3.899, 3.98, 8.989], [4.108, 4.508, 1.861], [5.673, 5.821, 8.976], [5.755, 3.737, 7.641], [6.504, 7.682, 5.341], [2.561, 8.109, 5.54], [7.099, 1.821, 9.469], [2.205, 5.13, 4.684], [0.972, 3.171, 5.812]], "H": [[4.356, 9.367, 7.341], [5.714, 7.023, 8.875], [6.555, 4.086, 0.189], [7.267, 1.184, 10.701], [7.967, 1.11, 2.637], [3.297, 7.465, 6.23], [7.48, 9.416, 0.926], [6.281, 1.548, 0.984], [9.289, 7.989, 10.513], [6.4, 2.878, 7.155], [6.218, 2.574, 9.807], [10.789, 6.382, 6.157], [5.921, 8.442, 10.733], [2.002, 5.884, 7.836], [1.37, 3.621, 8.16]], "N": [[2.796, 0.437, 10.59], [6.819, 8.906, 4.605], [3.481, 0.232, 5.115], [3.153, 3.008, 9.786], [7.167, 7.084, 6.457], [9.526, 3.658, 4.0], [4.899, 2.316, 5.15], [2.235, 2.556, 6.125], [4.416, 5.21, 9.563], [6.764, 3.023, 3.122], [10.76, 2.718, 6.347], [8.813, 4.71, 6.523], [1.744, 2.165, 0.95], [7.843, 2.262, 5.558], [6.374, 4.958, 8.021], [9.309, 6.761, 8.263], [0.819, 1.445, 8.91], [5.827, 8.04, 1.871], [4.321, 3.581, 7.646], [6.314, 4.678, 5.238], [2.556, 10.982, 1.859], [5.377, 7.119, 4.614], [4.861, 5.417, 2.664], [3.547, 4.763, 5.055], [4.223, 9.433, 3.357], [0.55, 4.27, 2.324], [4.911, 0.913, 3.07], [1.009, 4.361, 4.998], [4.964, 10.179, 0.734], [2.934, 4.929, 0.894], [4.353, 3.162, 1.507], [3.215, 0.634, 7.894]], "Si": [[5.008, 5.496, 4.398], [0.925, 4.993, 8.363], [8.433, 7.908, 7.315], [3.764, 3.327, 6.044], [7.098, 5.412, 10.793], [2.477, 8.13, 10.641], [6.45, 3.01, 4.816], [1.728, 7.043, 4.071], [8.876, 0.012, 2.999], [8.143, 9.981, 4.834], [10.559, 1.987, 7.934], [0.155, 5.553, 10.418], [7.198, 5.37, 6.577], [3.005, 3.192, 0.394], [9.841, 8.498, 5.592], [0.098, 10.931, 9.187], [9.304, 2.623, 0.85], [3.82, 10.086, 10.478], [5.785, 6.373, 1.472], [9.324, 10.723, 10.467], [0.92, 8.798, 6.423], [7.777, 0.691, 6.287], [9.737, 10.989, 7.241], [10.101, 5.618, 7.237], [10.273, 7.444, 9.55], [9.243, 4.485, 10.578], [2.436, 0.857, 6.358], [10.863, 4.742, 3.812], [2.512, 1.471, 9.222], [4.469, 10.538, 8.246], [8.915, 9.584, 1.305], [3.894, 6.162, 10.909], [0.964, 8.803, 8.833], [5.543, 8.429, 3.516], [1.425, 10.106, 2.848], [8.104, 5.896, 1.991], [0.33, 2.562, 1.878], [5.649, 2.166, 2.137], [8.154, 9.792, 8.634], [9.79, 7.516, 1.827], [6.58, 0.352, 8.211], [0.427, 11.0, 5.733], [8.341, 3.668, 2.67], [1.131, 7.877, 1.678], [10.442, 7.019, 3.949], [4.22, 10.67, 2.21], [3.004, 9.709, 4.541], [11.028, 0.693, 3.494], [1.274, 5.496, 1.333], [9.231, 3.28, 5.644], [8.77, 2.804, 9.057]]}}, "run_times": ["melt and quenches on learned NEPs in LAMMPS, and an anneal on PET-MAD-S 1.6, 6 runs (108 to 111 atoms): 6,498 to 12,771 s each on 4 vCPUs (AMD EPYC).", "r²SCAN+rVV10 relaxation in VASP, 6 runs (108 to 111 atoms): 501 to 1,125 s each on 16 vCPUs (AMD EPYC).", "r²SCAN response to a field in VASP, 4 runs (108 to 111 atoms): 1,721 to 3,663 s each on 16 vCPUs (AMD EPYC).", "r²SCAN+rVV10 force constants in VASP, 3 runs (108 to 111 atoms): 567 to 1,353 s each on 16 vCPUs (AMD EPYC, Intel Xeon).", "r²SCAN+rVV10 elastic constants in VASP, 6 runs (108 to 111 atoms): 876 to 2,805 s each on 16 vCPUs (AMD EPYC, Intel Xeon).", "HSE06 levels in VASP, 4 runs (108 to 111 atoms): 67 to 151 s each on 16 vCPUs (AMD EPYC, Intel Xeon).", "r²SCAN optical spectrum in VASP, 4 runs (108 to 111 atoms): 343 to 633 s each on 16 vCPUs (AMD EPYC).", "r²SCAN+rVV10 force constants in VASP, with no result: 398 s on 16 vCPUs (AMD EPYC)."]}